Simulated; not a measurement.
{"material": "Sn(100) on SiO₂(101) (α-cristobalite structure)", "family": "metal films on oxides and halides", "design": {"metal": "Sn(100)", "substrate": "cristobalite-SiO2(101)"}, "interface": "Sn(100) on SiO₂(101) (α-cristobalite structure)", "metal_structure": "β-tin", "model": "A clean film on a clean face, at 0 K. It is strained to a common cell with at least six of its atoms to a layer, and never to a smaller one or a multiple of that, even where the two lattices match, so it usually meets the face at many different sites. The work of adhesion is the work to part them, or twice the metal's surface energy if that is less. The contact angle follows from it by the Young–Dupré equation.", "method": "r²SCAN+rVV10 with PAW, in the DFT code. The learned potential PET-MAD searched for the face's reconstruction and the film's placing, and DFT relaxed the lowest that it found, with the ceramic's lower half held and the film's outer layers rigid. There is no dipole correction. The search had left different reconstructions on the slab's top and its underside, and the film was laid on each. The first is the top's, and the second is the underside's, copied to the top. The work is counted from the more stable interface, which is the second, to the lower of the two bare slabs and of the two free films. The structures, the distances and the work before the sides relax are that interface's. The ceramic's surface energy is that of a slab with the lower of those two reconstructions on both sides, by r²SCAN+rVV10, with its own PAW datasets and a smooth cutoff centred on 540 eV. Each material's crystal, the ceramic's surface energy and the metal's were calculated once beforehand, and aren't among this design's timed runs. The crystals are from the DFT code, and a surface energy whose method isn't given above is from the DFT code.", "check_against_measurements": {"summary": "The work of adhesion was compared with published wetting, mostly read at second hand (Harding 1970, Ogino 1973, Li 1992, Gladkikh 2015, and others). Nearly all is of liquid drops, whose works were divided by 0.78, the median ratio of the liquids' measured tensions to the calculated surface energies. On 46 pairs, changes were 0.73 J/m² off, against 0.84 for predicting none, but changes of substrate alone were no better than predicting none, and Fe, Co and Ni on silica came out about 1 J/m² too low. So the least change is supported only for a change of metal. A single contact angle, fitted to all pairs, does better, at 0.60. Pairs that reacted in the laboratory were left out, though some are allowed here, such as Ti on MgO. The angle was not scored, and the height and the barrier are unchecked. Three pairs that were found later, on Y₂O₃ and BaTiO₃, were missed by 0.4 to 0.6 J/m², and leave those figures nearly as they are. Only 16 of the listed crystals were compared, so the rest are unchecked, as are films of Sb, Bi and compounds.", "properties": {"work of adhesion": {"bar": "missed, with an error in a change of 0.73 J/m² where at most 0.45 was allowed, and 73% of signs right where 80% were needed", "least_change_taken_as_resolved": "0.8 J/m²"}}, "failed": {"a work of adhesion's change between two substrates": "an error in a change of 0.68 J/m², against a bar of 0.45 and 0.60 for predicting no change"}}, "caution": "Some of these results are doubtful; see the notes after them.", "work_of_adhesion_J_per_m2": null, "work_to_part_J_per_m2": null, "work_to_part_before_sides_relax_J_per_m2": null, "work_to_part_by_PET_MAD_J_per_m2": null, "given_back_as_sides_relax_J_per_m2": null, "contact_angle_degrees": null, "metal_surface_energy_J_per_m2": 0.59, "ceramic_surface_energy_mean_of_both_faces_J_per_m2": 0.78, "first_layer_above_highest_ceramic_atom_angstrom": null, "first_layer_to_nearest_ceramic_atom": null, "in_the_top_angstrom_of_a_cell_of_the_bare_face": "1 O, for the reconstruction under the film", "area_angstrom2": 122.5, "film_principal_strains": [0.0071, -0.0616], "angle_as_laid_between_film_shortest_in_plane_bond_and_face_shortest_repeat_degrees": 24.4, "k_mesh": [3, 2, 1], "electron_barrier_with_HSE06_edges_eV": null, "ceramic_HSE06_gap_on_its_mesh_eV": 7.63, "barrier_range_over_the_middle_atoms_eV": null, "barrier_definition": "The bulk's HSE06 conduction edge, lined up on the electrostatic potential at the slab's middle atoms, less the slab's r²SCAN+rVV10 Fermi level. The range is the span of those atoms' line-ups. That span is between single sites of a thin, relaxed slab, and isn't the mean's error. In 173 test designs the innermost atoms alone moved the mean by at most about 0.25 eV.", "crystals": ["SiO₂ is indexed in P41212, with a = 4.897 Å, c = 6.746 Å, as DFT relaxed it. It started from the Crystallography Open Database's entry 9009686, which PET-MAD relaxed first."], "structure_relaxed_by_PET_MAD": {"cell_angstrom": [[-8.336, 0.0, 0.0], [0.0, -14.691, 0.0], [0.0, 0.0, 38.457]], "elements": ["O", "O", "O", "O", "O", "O", "Si", "Si", "Si", "O", "O", "O", "Si", "Si", "Si", "O", "O", "O", "O", "O", "O", "Si", "Si", "Si", "O", "O", "O", "Si", "Si", "Si", "O", "O", "O", "O", "O", "O", "O", "O", "O", "O", "O", "O", "Si", "Si", "Si", "O", "O", "O", "Si", "Si", "Si", "O", "O", "O", "O", "O", "O", "Si", "Si", "Si", "O", "O", "O", "Si", "Si", "Si", "O", "O", "O", "O", "O", "O", "O", "O", "O", "O", "O", "O", "Si", "Si", "Si", "O", "O", "O", "Si", "Si", "Si", "O", "O", "O", "O", "O", "O", "Si", "Si", "Si", "O", "O", "O", "Si", "Si", "Si", "O", "O", "O", "O", "O", "O", "O", "O", "O", "O", "O", "O", "Si", "Si", "Si", "O", "O", "O", "Si", "Si", "Si", "O", "O", "O", "O", "O", "O", "Si", "Si", "Si", "O", "O", "O", "Si", "Si", "Si", "O", "O", "O", "O", "O", "O", "Sn", "Sn", "Sn", "Sn", "Sn", "Sn", "Sn", "Sn", "Sn", "Sn", "Sn", "Sn", "Sn", "Sn", "Sn", "Sn", "Sn", "Sn", "Sn", "Sn", "Sn", "Sn", "Sn", "Sn", "Sn", "Sn", "Sn", "Sn", "Sn", "Sn", "Sn", "Sn", "Sn", "Sn", "Sn", "Sn", "Sn", "Sn", "Sn", "Sn", "Sn", "Sn", "Sn", "Sn", "Sn", "Sn", "Sn", "Sn", "Sn", "Sn", "Sn", "Sn", "Sn", "Sn", "Sn", "Sn"], "positions_angstrom": [[-5.527, -6.988, 5.5], [-5.527, -2.092, 5.5], [-5.527, -11.885, 5.5], [-7.74, -8.296, 6.55], [-7.74, -3.398, 6.55], [-7.74, -13.192, 6.55], [-0.417, -8.835, 7.697], [-0.417, -3.938, 7.697], [-0.417, -13.732, 7.697], [-0.844, -5.47, 7.425], [-0.844, -0.573, 7.425], [-0.844, -10.367, 7.425], [-4.929, -6.033, 6.72], [-4.929, -1.136, 6.72], [-4.929, -10.93, 6.72], [-5.401, -9.414, 6.678], [-5.401, -4.517, 6.678], [-5.401, -14.311, 6.678], [-5.673, -6.986, 7.857], [-5.673, -2.089, 7.857], [-5.673, -11.882, 7.857], [-6.161, -8.008, 6.639], [-6.161, -3.112, 6.639], [-6.161, -12.905, 6.639], [-1.748, -7.931, 7.692], [-1.748, -3.034, 7.692], [-1.748, -12.828, 7.692], [-2.122, -6.371, 7.845], [-2.122, -1.474, 7.845], [-2.122, -11.268, 7.845], [-3.333, -6.038, 6.838], [-3.333, -1.141, 6.838], [-3.333, -10.935, 6.838], [-7.99, -8.707, 9.103], [-7.99, -3.81, 9.103], [-7.99, -13.604, 9.103], [-2.543, -6.062, 9.364], [-2.543, -1.165, 9.364], [-2.543, -10.959, 9.364], [-5.753, -8.778, 10.438], [-5.753, -3.881, 10.438], [-5.753, -13.674, 10.438], [-7.338, -9.053, 10.53], [-7.338, -4.156, 10.53], [-7.338, -13.95, 10.53], [-7.6, -5.707, 10.88], [-7.6, -0.81, 10.88], [-7.6, -10.604, 10.88], [-2.906, -5.927, 10.928], [-2.906, -1.03, 10.928], [-2.906, -10.824, 10.928], [-3.278, -9.28, 11.217], [-3.278, -4.384, 11.217], [-3.278, -14.177, 11.217], [-4.184, -6.834, 11.312], [-4.184, -1.937, 11.312], [-4.184, -11.731, 11.312], [-4.594, -8.385, 11.488], [-4.594, -3.488, 11.488], [-4.594, -13.282, 11.488], [-8.035, -8.143, 11.67], [-8.035, -3.246, 11.67], [-8.035, -13.04, 11.67], [-0.061, -6.602, 11.965], [-0.061, -1.706, 11.965], [-0.061, -11.499, 11.965], [-1.648, -6.356, 11.833], [-1.648, -1.459, 11.833], [-1.648, -11.253, 11.833], [-5.136, -8.639, 12.995], [-5.11, -3.754, 13.003], [-5.133, -13.541, 12.995], [-7.958, -6.212, 13.469], [-7.962, -1.318, 13.471], [-7.964, -11.113, 13.472], [-3.058, -8.79, 14.602], [-3.062, -3.894, 14.677], [-3.06, -13.678, 14.616], [-4.649, -9.025, 14.476], [-4.647, -4.133, 14.494], [-4.648, -13.924, 14.476], [-4.988, -5.68, 14.809], [-4.98, -0.783, 14.786], [-4.987, -10.575, 14.783], [-0.148, -5.942, 14.967], [-0.145, -1.041, 14.97], [-0.148, -10.838, 14.972], [-0.549, -9.288, 15.176], [-0.54, -4.392, 15.179], [-0.548, -14.182, 15.172], [-1.454, -6.831, 15.31], [-1.443, -1.935, 15.331], [-1.448, -11.729, 15.332], [-1.827, -8.381, 15.548], [-1.806, -3.484, 15.59], [-1.823, -13.28, 15.561], [-5.425, -8.137, 15.584], [-5.452, -3.239, 15.573], [-5.436, -13.033, 15.572], [-5.712, -6.59, 15.928], [-5.704, -1.685, 15.91], [-5.704, -11.481, 15.909], [-7.296, -6.322, 15.99], [-7.282, -1.402, 15.986], [-7.284, -11.203, 15.989], [-2.231, -8.548, 17.105], [-2.141, -3.647, 17.167], [-2.215, -13.466, 17.121], [-5.122, -6.242, 17.39], [-5.073, -1.348, 17.356], [-5.079, -11.136, 17.358], [-1.446, -8.474, 19.638], [-1.466, -3.636, 19.748], [-1.444, -13.392, 19.661], [-2.65, -8.829, 18.622], [-2.629, -3.946, 18.662], [-2.648, -13.736, 18.637], [-3.022, -5.499, 18.822], [-3.027, -0.595, 18.85], [-3.007, -10.387, 18.826], [-6.937, -5.601, 19.933], [-6.964, -0.713, 19.875], [-6.946, -10.493, 19.755], [-7.415, -9.39, 18.609], [-7.453, -4.557, 18.756], [-7.508, -14.475, 18.616], [-7.692, -7.008, 19.957], [-7.745, -2.104, 20.025], [-7.675, -11.906, 19.583], [-8.191, -8.51, 19.776], [-8.209, -3.62, 19.89], [-8.181, -13.411, 19.69], [-3.933, -7.933, 19.043], [-3.916, -3.039, 19.041], [-3.923, -12.823, 19.044], [-4.356, -6.397, 18.785], [-4.349, -1.508, 18.772], [-4.338, -11.289, 18.768], [-5.355, -5.874, 19.967], [-5.388, -1.011, 19.923], [-5.369, -10.759, 19.913], [-7.629, -9.557, 20.951], [-7.578, -4.594, 21.105], [-7.53, -14.277, 20.965], [-7.764, -4.802, 24.051], [-1.813, -6.894, 24.024], [-4.19, -8.991, 24.026], [-0.62, -13.202, 24.053], [-6.572, -11.092, 24.066], [-3.01, -15.284, 24.032], [-5.384, -2.69, 24.042], [-2.25, -3.597, 24.017], [-4.643, -5.689, 24.001], [-7.014, -7.794, 24.066], [-3.442, -11.993, 24.019], [-1.057, -9.898, 24.036], [-5.831, -14.082, 24.045], [-8.213, -16.194, 24.048], [-0.03, -1.66, 27.029], [-2.408, -3.76, 27.015], [-4.794, -5.843, 27.009], [-1.226, -10.053, 27.033], [-7.179, -7.945, 27.042], [-3.606, -12.148, 27.02], [-5.988, -14.243, 27.042], [-7.58, -4.617, 27.078], [-1.63, -6.725, 27.015], [-4.017, -8.815, 27.021], [-0.44, -13.018, 27.041], [-6.395, -10.911, 27.043], [-2.82, -15.118, 27.022], [-5.202, -2.518, 27.025], [-7.979, -4.976, 30.023], [-2.025, -7.075, 30.023], [-4.407, -9.174, 30.023], [-0.834, -13.371, 30.023], [-6.788, -11.272, 30.023], [-3.216, -15.47, 30.023], [-5.598, -2.878, 30.023], [-2.025, -3.402, 30.023], [-4.407, -5.501, 30.023], [-6.788, -7.6, 30.023], [-3.216, -11.797, 30.023], [-0.834, -9.698, 30.023], [-5.598, -13.896, 30.023], [-7.979, -15.994, 30.023], [-0.239, -1.828, 32.957], [-2.621, -3.927, 32.957], [-5.002, -6.026, 32.957], [-1.43, -10.223, 32.957], [-7.384, -8.124, 32.957], [-3.811, -12.322, 32.957], [-6.193, -14.42, 32.957], [-7.384, -4.452, 32.957], [-1.43, -6.55, 32.957], [-3.812, -8.649, 32.957], [-0.239, -12.846, 32.957], [-6.193, -10.748, 32.957], [-2.621, -14.945, 32.957], [-5.002, -2.353, 32.957]]}, "structure_relaxed_by_DFT": {"cell_angstrom": [[-8.336, 0.0, 0.0], [0.0, -14.691, 0.0], [0.0, 0.0, 38.457]], "elements": ["O", "O", "O", "O", "O", "O", "Si", "Si", "Si", "O", "O", "O", "Si", "Si", "Si", "O", "O", "O", "O", "O", "O", "Si", "Si", "Si", "O", "O", "O", "Si", "Si", "Si", "O", "O", "O", "O", "O", "O", "O", "O", "O", "O", "O", "O", "Si", "Si", "Si", "O", "O", "O", "Si", "Si", "Si", "O", "O", "O", "O", "O", "O", "Si", "Si", "Si", "O", "O", "O", "Si", "Si", "Si", "O", "O", "O", "O", "O", "O", "O", "O", "O", "O", "O", "O", "Si", "Si", "Si", "O", "O", "O", "Si", "Si", "Si", "O", "O", "O", "O", "O", "O", "Si", "Si", "Si", "O", "O", "O", "Si", "Si", "Si", "O", "O", "O", "O", "O", "O", "O", "O", "O", "O", "O", "O", "Si", "Si", "Si", "O", "O", "O", "Si", "Si", "Si", "O", "O", "O", "O", "O", "O", "Si", "Si", "Si", "O", "O", "O", "Si", "Si", "Si", "O", "O", "O", "O", "O", "O", "Sn", "Sn", "Sn", "Sn", "Sn", "Sn", "Sn", "Sn", "Sn", "Sn", "Sn", "Sn", "Sn", "Sn", "Sn", "Sn", "Sn", "Sn", "Sn", "Sn", "Sn", "Sn", "Sn", "Sn", "Sn", "Sn", "Sn", "Sn", "Sn", "Sn", "Sn", "Sn", "Sn", "Sn", "Sn", "Sn", "Sn", "Sn", "Sn", "Sn", "Sn", "Sn", "Sn", "Sn", "Sn", "Sn", "Sn", "Sn", "Sn", "Sn", "Sn", "Sn", "Sn", "Sn", "Sn", "Sn"], "positions_angstrom": [[-5.527, -6.988, 5.5], [-5.527, -2.092, 5.5], [-5.527, -11.885, 5.5], [-7.74, -8.296, 6.55], [-7.74, -3.398, 6.55], [-7.74, -13.192, 6.55], [-0.417, -8.835, 7.697], [-0.417, -3.938, 7.697], [-0.417, -13.732, 7.697], [-0.844, -5.47, 7.425], [-0.844, -0.573, 7.425], [-0.844, -10.367, 7.425], [-4.929, -6.033, 6.72], [-4.929, -1.136, 6.72], [-4.929, -10.93, 6.72], [-5.401, -9.414, 6.678], [-5.401, -4.517, 6.678], [-5.401, -14.311, 6.678], [-5.673, -6.986, 7.857], [-5.673, -2.089, 7.857], [-5.673, -11.882, 7.857], [-6.161, -8.008, 6.639], [-6.161, -3.112, 6.639], [-6.161, -12.905, 6.639], [-1.748, -7.931, 7.692], [-1.748, -3.034, 7.692], [-1.748, -12.828, 7.692], [-2.122, -6.371, 7.845], [-2.122, -1.474, 7.845], [-2.122, -11.268, 7.845], [-3.333, -6.038, 6.838], [-3.333, -1.141, 6.838], [-3.333, -10.935, 6.838], [-7.99, -8.707, 9.103], [-7.99, -3.81, 9.103], [-7.99, -13.604, 9.103], [-2.543, -6.062, 9.364], [-2.543, -1.165, 9.364], [-2.543, -10.959, 9.364], [-5.753, -8.778, 10.438], [-5.753, -3.881, 10.438], [-5.753, -13.674, 10.438], [-7.338, -9.053, 10.53], [-7.338, -4.156, 10.53], [-7.338, -13.95, 10.53], [-7.6, -5.707, 10.88], [-7.6, -0.81, 10.88], [-7.6, -10.604, 10.88], [-2.906, -5.927, 10.928], [-2.906, -1.03, 10.928], [-2.906, -10.824, 10.928], [-3.278, -9.28, 11.217], [-3.278, -4.384, 11.217], [-3.278, -14.177, 11.217], [-4.184, -6.834, 11.312], [-4.184, -1.937, 11.312], [-4.184, -11.731, 11.312], [-4.594, -8.385, 11.488], [-4.594, -3.488, 11.488], [-4.594, -13.282, 11.488], [-8.035, -8.143, 11.67], [-8.035, -3.246, 11.67], [-8.035, -13.04, 11.67], [-0.061, -6.602, 11.965], [-0.061, -1.706, 11.965], [-0.061, -11.499, 11.965], [-1.648, -6.356, 11.833], [-1.648, -1.459, 11.833], [-1.648, -11.253, 11.833], [-5.153, -8.648, 12.982], [-5.135, -3.756, 12.987], [-5.146, -13.545, 12.984], [-7.953, -6.211, 13.462], [-7.954, -1.313, 13.462], [-7.954, -11.11, 13.463], [-3.065, -8.778, 14.56], [-3.069, -3.886, 14.614], [-3.068, -13.671, 14.586], [-4.656, -9.031, 14.467], [-4.657, -4.139, 14.479], [-4.657, -13.928, 14.472], [-4.993, -5.689, 14.779], [-4.988, -0.79, 14.768], [-4.985, -10.584, 14.768], [-0.151, -5.938, 14.963], [-0.149, -1.038, 14.964], [-0.148, -10.831, 14.964], [-0.557, -9.281, 15.144], [-0.553, -4.387, 15.15], [-0.557, -14.178, 15.146], [-1.459, -6.829, 15.291], [-1.453, -1.933, 15.296], [-1.452, -11.725, 15.301], [-1.84, -8.38, 15.528], [-1.826, -3.482, 15.556], [-1.834, -13.275, 15.544], [-5.438, -8.143, 15.564], [-5.459, -3.246, 15.557], [-5.451, -13.038, 15.559], [-5.71, -6.592, 15.917], [-5.706, -1.69, 15.906], [-5.704, -11.482, 15.907], [-7.295, -6.316, 15.978], [-7.288, -1.405, 15.976], [-7.286, -11.195, 15.978], [-2.267, -8.565, 17.067], [-2.201, -3.65, 17.111], [-2.238, -13.455, 17.09], [-5.091, -6.244, 17.356], [-5.061, -1.354, 17.336], [-5.065, -11.142, 17.34], [-1.428, -8.46, 19.572], [-1.439, -3.602, 19.651], [-1.431, -13.376, 19.612], [-2.653, -8.835, 18.605], [-2.635, -3.945, 18.633], [-2.646, -13.736, 18.622], [-3.003, -5.506, 18.786], [-3.003, -0.606, 18.798], [-2.999, -10.398, 18.799], [-6.93, -5.566, 19.867], [-6.946, -0.675, 19.828], [-6.94, -10.463, 19.756], [-7.394, -9.38, 18.579], [-7.429, -4.534, 18.662], [-7.47, -14.408, 18.574], [-7.688, -6.972, 19.848], [-7.72, -2.072, 19.876], [-7.684, -11.869, 19.585], [-8.174, -8.48, 19.734], [-8.181, -3.59, 19.802], [-8.167, -13.381, 19.674], [-3.936, -7.938, 19.018], [-3.923, -3.044, 19.022], [-3.93, -12.835, 19.023], [-4.344, -6.397, 18.771], [-4.337, -1.506, 18.762], [-4.336, -11.294, 18.766], [-5.351, -5.852, 19.918], [-5.369, -0.97, 19.888], [-5.365, -10.75, 19.892], [-7.624, -9.504, 20.919], [-7.57, -4.553, 21.009], [-7.53, -14.271, 20.923], [-7.667, -4.696, 24.069], [-1.636, -6.781, 23.583], [-4.08, -8.868, 23.555], [-0.494, -13.089, 23.922], [-6.483, -10.981, 23.877], [-2.872, -15.162, 23.547], [-5.309, -2.603, 23.759], [-2.334, -3.722, 23.684], [-4.796, -5.775, 23.854], [-7.125, -7.887, 23.931], [-3.55, -12.079, 23.729], [-1.147, -10.019, 23.956], [-5.938, -14.178, 23.958], [-8.287, -16.309, 23.868], [-0.037, -1.648, 26.809], [-2.39, -3.763, 26.694], [-4.794, -5.863, 26.798], [-1.234, -10.056, 26.87], [-7.183, -7.95, 26.855], [-3.602, -12.147, 26.728], [-5.986, -14.259, 26.869], [-7.586, -4.61, 26.927], [-1.653, -6.745, 26.61], [-4.048, -8.846, 26.595], [-0.469, -13.028, 26.834], [-6.428, -10.929, 26.8], [-2.859, -15.135, 26.593], [-5.221, -2.546, 26.725], [-7.974, -4.971, 29.761], [-2.019, -7.07, 29.761], [-4.401, -9.168, 29.761], [-0.828, -13.366, 29.761], [-6.783, -11.267, 29.761], [-3.21, -15.464, 29.761], [-5.592, -2.872, 29.761], [-2.019, -3.397, 29.761], [-4.401, -5.496, 29.761], [-6.783, -7.594, 29.761], [-3.21, -11.792, 29.761], [-0.829, -9.693, 29.761], [-5.592, -13.89, 29.761], [-7.974, -15.989, 29.761], [-0.233, -1.823, 32.695], [-2.615, -3.922, 32.695], [-4.996, -6.02, 32.695], [-1.424, -10.218, 32.695], [-7.378, -8.119, 32.695], [-3.806, -12.316, 32.695], [-6.187, -14.415, 32.695], [-7.378, -4.446, 32.695], [-1.424, -6.545, 32.695], [-3.806, -8.644, 32.695], [-0.233, -12.841, 32.695], [-6.187, -10.742, 32.695], [-2.615, -14.94, 32.695], [-4.996, -2.348, 32.695]]}, "notes_on_the_results": {"warnings": ["The face's reconstructions come from short searches, so the film or the bare face may prefer yet another.", "The film lies far from the ceramic, and its relaxation tested each atom's force but not the net pull on the film. So it may lie a little high."], "why_null": "Values of work_of_adhesion_J_per_m2, work_to_part_J_per_m2, work_to_part_before_sides_relax_J_per_m2, work_to_part_by_PET_MAD_J_per_m2, given_back_as_sides_relax_J_per_m2, contact_angle_degrees, first_layer_above_highest_ceramic_atom_angstrom, first_layer_to_nearest_ceramic_atom, electron_barrier_with_HSE06_edges_eV and barrier_range_over_the_middle_atoms_eV that aren't known to be sound are left out."}, "run_times": ["search of a film's placings with PET-MAD (200 atoms): 114 s on 16 vCPUs (Intel Xeon).", "r²SCAN+rVV10 relaxation of a slab, 5 runs (56 to 200 atoms): 77 to 1,265 s each on 16 vCPUs (AMD EPYC, Intel Xeon).", "r²SCAN+rVV10 single point of a bare slab, 2 runs (144 atoms): 86 to 147 s each on 16 vCPUs (Intel Xeon).", "r²SCAN+rVV10 single point of a bare film in the DFT code, 2 runs (56 atoms): 76 to 128 s each on 16 vCPUs (Intel Xeon).", "r²SCAN+rVV10 single point of a joined cell, 2 runs (200 atoms): 68 to 71 s each on 32 vCPUs (AMD EPYC).", "r²SCAN+rVV10 single point of a crystal (12 atoms): 40 s on 16 vCPUs (Intel Xeon).", "HSE06 single point of a crystal (12 atoms): 16 s on 16 vCPUs (Intel Xeon).", "search of a film's placings with PET-MAD (200 atoms): 92 s on 16 vCPUs (Intel Xeon).", "r²SCAN+rVV10 relaxation of a joined cell (200 atoms): 1,200 s on 32 vCPUs (Intel Xeon).", "r²SCAN+rVV10 relaxation of a bare slab, 2 runs (144 atoms): 204 to 217 s each on 16 vCPUs (AMD EPYC, Intel Xeon).", "r²SCAN+rVV10 relaxation of a bare film in the DFT code, 2 runs (56 atoms): 200 to 401 s each on 16 vCPUs (Intel Xeon)."]}